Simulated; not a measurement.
{"formula": "TaN", "space_group": "P-6m2", "property": "dilute substitutional solute", "of": {"solute": "Mn"}, "method": {"name": "r²SCAN supercell, relaxed in a fixed cell and corrected for its strain", "program": "dft", "known_error": "In pure non-magnetic metals, plain r²SCAN missed 22 measured heats of solution by 0.13 eV on average and up to 0.5, 32 changes of volume by 0.6 Å³ and up to 3.8, with transition metals' the worst, and 18 bindings with a vacancy by 0.07 eV and up to 0.2, and all three heats at saturation were 0.3 to 0.7 eV too high; no compound was checked."}, "notes": ["One atom of Mn took the place of one of Ta or N in a supercell of 64 atoms that repeats every 9.7 Å, and the atoms were relaxed in the fixed cell. Each of two unlike sites was calculated.", "No site between the atoms was calculated. Each relaxation kept its starting symmetry, so a lower form with less would have been missed. Zero-point motion and the entropy of vibrations are left out.", "The values leave out spin–orbit coupling.", "The remaining notes are on the crystal's structure and ground state.", "A real form can lie above another if it is made at high pressure or temperature. DFT can also misrank two forms, as r²SCAN puts rutile above anatase, and hcp Co above bcc."], "values": {"replaces": "Ta", "heat_of_solution_from_its_element_eV": 0.45, "chemical_potential_of_the_replaced_atom_for_that_heat_from_its_element_eV": -1.59, "heat_of_solution_at_saturation_eV": 0.7, "change_of_volume_Å3_per_solute_atom": -2.1, "solute_moment_μB": 3.3}, "structure": {"cell": {"a": 2.936, "c": 2.885}, "sites": [["Ta", "1a", 0, 0, 0], ["N", "1d", "1/3", "2/3", 0.5]], "relaxed_in": "r²SCAN", "starting_structure": "a measured one from the Crystallography Open Database"}, "ground_state": {"method": "r²SCAN", "program": "dft", "energy_above_hull_meV_per_atom": 22, "magnetic_order": "none"}, "notes_on_the_results": {"notes": ["Its heat of solution on Ta is 0.45 eV, counted from antiferromagnetic δ-Mn (space group Im-3m, lower in r²SCAN than its usual form). That is for the growth of the host that favours the solute most, with a chemical potential, counted from the element at 0 K, of −1.59 eV for Ta, in equilibrium with solid Ta₃N₅ from the Materials Project. It would be 8.21 eV on N, in the growth that favours each. So those differences aren't site preferences. In a growth in which the host is poorest in Ta, the Mn prefers the site of Ta to that of N by 8.92 eV. In a growth in which the host is poorest in N, the Mn prefers the site of Ta to that of N by 6.61 eV. At saturation the heat on Ta is 0.70 eV, with chemical potentials, counted from the elements at 0 K, of −0.25 eV for Mn and −1.59 eV for Ta, in equilibrium with solid Mn₃N₂ from the Materials Project and solid Ta₃N₅ from the Materials Project. The higher that is, the less dissolves.", "Relaxing moves the nearest atoms: 6 N by 0.06 Å outwards on average. By the cell's stress and the host's bulk modulus, each atom of Mn would shrink the crystal by 2.1 Å³, or 20% of a mean atom's volume. The Mn has a moment of 3.26 μB. A real solute's may fluctuate or be screened, which this calculation can't show, and its size and heat depend on it. The cell has a net moment of 2.25 μB, along the solute's.", "The remaining notes are on the crystal's structure and ground state.", "The crystal lies 22 meV per atom above another structure of this formula, a measured one (COD 2106407) in space group P-62m."]}, "run_times": {"this_property": ["Choice of a supercell: 3 s on 16 vCPUs (Intel Xeon).", "r²SCAN single point, 3 runs (2 atoms, 6,912 k-points): 11 to 13 s each on 4 vCPUs (Intel Xeon), summing to 36 s.", "r²SCAN single point, 4 runs (64 atoms, spin-polarised): from 63 s (3×3×3 k-mesh) to 5.2 min (6×6×6 k-mesh) on 16 vCPUs (AMD EPYC), summing to 12 min.", "r²SCAN relaxation in a fixed cell, 6 runs (64 atoms, 3×3×3 k-mesh): from 33 s (4 steps) to 3.2 min (spin-polarised, 10 steps) on 16 vCPUs (AMD EPYC), summing to 8.6 min.", "Together these used 5.6 vCPU-hours.", "Its runs, timed or not, include those on the perfect crystal, but not any shared ones behind its elements' energies and its competing phases."]}}